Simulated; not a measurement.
{"formula": "LiF", "space_group": "Fm-3m", "property": "the optical frequencies, with the atoms that move in each", "method": {"name": "lattice dynamics at Γ, starting from the crystal as relaxed in HSEsol", "program": "our DFT code", "run_in": "HSEsol", "as_run": ["Our DFT code calculated the vibrations at Γ by perturbation theory in HSEsol, for the relaxed crystal."], "in_general": "The harmonic frequencies at the zone centre of the primitive cell are calculated in the ground state's own method and magnetic order, for a metal or an insulator. They leave out the longitudinal shift, anharmonicity and the rest of the zone, so they can't show that a crystal is stable. Against 15 or more crystals' measurements, r²SCAN's and HSE06's highest frequency was typically 2 or 3% off, more if soft. Our DFT code gives the force constants, or VASP the forces on displaced atoms, from which our own scripts take them. The scripts impose the crystal's symmetry and the acoustic sum rule, and find the modes."}, "notes": ["Our DFT code calculated the vibrations at Γ by perturbation theory in HSEsol, for the relaxed crystal."], "structure": {"cell": {"a": 3.964}, "sites": [["Li", "4a", 0, 0, 0], ["F", "4b", 0.5, 0.5, 0.5]], "relaxed_in": "HSEsol", "starting_structure": "a measured one from the Crystallography Open Database"}, "values": {"lowest_optical_vibration_at_Γ_in_cm⁻¹": 315, "highest_vibration_at_Γ_without_the_longitudinal_shift_in_cm⁻¹": 315}, "notes_on_the_results": {"notes": ["Optical vibrations at Γ in cm⁻¹: 315 (×3). Its kinetic energy is 73% Li and 27% F. In a polar crystal these are the transverse frequencies.", "Each element's frequency in cm⁻¹, if one of its atoms moved in every primitive cell, all in step, with the other atoms held, as a root mean square over sites and directions: Li 270 and F 163. That leaves out the forces between an atom and its own copies, the nearest 2.8 Å away, so an atom that moved alone could be far faster. The root mean square of all the frequencies at Γ, with the three acoustic ones as zero, is 223 cm⁻¹."]}, "run_times": {"this_calculation": ["Our DFT code, HSEsol DFPT Γ-point phonons with their ground state (2 atoms, 8×8×8 k-mesh): 7 s on 16 vCPUs (Intel Xeon)."]}}